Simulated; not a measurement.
{"series": "Ions by the loss of Br from GeBrₙ, in the gas", "what_changes": "the number of Br ligands, n", "about": "These values are gathered from the members' own records, and the series may have further members that aren't given here. A pair of members is compared in the methods that have both. The methods disagree on it if two put it in opposite orders, each by more than any stated margin, and it's otherwise too close to tell if one is within that margin. Signs are counted likewise. A percentage is null where the mean size is within the margin. Agreement between methods doesn't show that they're right.", "quantities": [{"quantity": "the threshold at 0 K of dissociative attachment, with the electron on what is lost, in eV", "methods_and_checks": ["A threshold is the least energy that an electron has to bring for the parts at rest, with no barrier or resonance calculated, and a negative one means that the step gives out energy. Single points in PySCF, in a triple-zeta basis with diffuse functions (quadruple zeta for CCSD(T)), on ωB97X-D3(BJ) structures, with a shared spin–orbit shift and, unless the value is vertical, zero-point energy. A member may never have been made. Each ion has the lowest form that any start reached. Other isomers weren't searched for, and may lie lower. Thresholds of attachment aren't checked against measurements."], "members": [{"member": "e⁻ + GeBr → Ge + Br⁻", "note": "One determinant may give only part of the spin–orbit lowering of the free Ge, so thresholds that produce it may be too high.", "ωB97M-V": 0.2, "PBE0-D3(BJ)": 0.31, "r²SCAN-D4": 0.33, "B2GP-PLYP-D3(BJ)": 0.28, "CCSD(T)": 0.15}, {"member": "e⁻ + GeBr2 → GeBr + Br⁻", "ωB97M-V": 0.11, "PBE0-D3(BJ)": 0.2, "r²SCAN-D4": 0.19, "B2GP-PLYP-D3(BJ)": 0.2, "CCSD(T)": 0.1}, {"member": "e⁻ + GeBr3 → GeBr2 + Br⁻", "ωB97M-V": -1.85, "PBE0-D3(BJ)": -1.65, "r²SCAN-D4": -1.62, "B2GP-PLYP-D3(BJ)": -1.74, "CCSD(T)": -1.84}, {"member": "e⁻ + GeBr4 → GeBr3 + Br⁻", "ωB97M-V": -0.26, "PBE0-D3(BJ)": -0.24, "r²SCAN-D4": -0.34, "B2GP-PLYP-D3(BJ)": -0.17, "CCSD(T)": -0.17}], "agreement": {"margin": 0.05, "all methods": {"on_each_member's_sign": {"agree": 4, "disagree": 0}, "on_each_pair's_order": {"agree": 5, "disagree": 0, "too_close_to_tell": 1}}, "PBE0-D3(BJ) against ωB97M-V": {"on_each_member's_sign": {"agree": 4, "disagree": 0}, "on_each_pair's_order": {"agree": 6, "disagree": 0}, "mean_difference": 0.105, "mean_absolute_difference_as_percent_of_the_mean_size": 17.4, "mean_absolute_difference_in_changes_between_members_as_percent_of_their_mean_size": 8.6}, "r²SCAN-D4 against ωB97M-V": {"on_each_member's_sign": {"agree": 4, "disagree": 0}, "on_each_pair's_order": {"agree": 6, "disagree": 0}, "mean_difference": 0.09, "mean_absolute_difference_as_percent_of_the_mean_size": 21.5, "mean_absolute_difference_in_changes_between_members_as_percent_of_their_mean_size": 15.0}, "B2GP-PLYP-D3(BJ) against ωB97M-V": {"on_each_member's_sign": {"agree": 4, "disagree": 0}, "on_each_pair's_order": {"agree": 6, "disagree": 0}, "mean_difference": 0.0925, "mean_absolute_difference_as_percent_of_the_mean_size": 15.3, "mean_absolute_difference_in_changes_between_members_as_percent_of_their_mean_size": 1.4}, "CCSD(T) against ωB97M-V": {"on_each_member's_sign": {"agree": 4, "disagree": 0}, "on_each_pair's_order": {"agree": 5, "disagree": 0, "too_close_to_tell": 1}, "mean_difference": 0.01, "mean_absolute_difference_as_percent_of_the_mean_size": 6.6, "mean_absolute_difference_in_changes_between_members_as_percent_of_their_mean_size": 6.7}}}, {"quantity": "the threshold at 0 K of dissociative ionisation, in eV", "methods_and_checks": ["A threshold is the least energy that an electron has to bring for the parts at rest, with no barrier or resonance calculated, and a negative one means that the step gives out energy. Single points in PySCF, in a triple-zeta basis with diffuse functions (quadruple zeta for CCSD(T)), on ωB97X-D3(BJ) structures, with a shared spin–orbit shift and, unless the value is vertical, zero-point energy. A member may never have been made. Each ion has the lowest form that any start reached. Other isomers weren't searched for, and may lie lower. The check that follows covers only the members that are marked as within it. On 16 measured thresholds of dissociative ionisation (of halomethanes, three hydrides and three carbonyls), ωB97M-V is off by a mean of 0.25 eV (2.1%), which passes the limit of 3% that was set beforehand, as do its trends."], "members": [{"member": "e⁻ + GeBr → Ge⁺ + Br + 2 e⁻", "ωB97M-V": 11.08, "PBE0-D3(BJ)": 11.4, "r²SCAN-D4": 11.61, "B2GP-PLYP-D3(BJ)": 11.23, "CCSD(T)": 11.21}, {"member": "e⁻ + GeBr2 → GeBr⁺ + Br + 2 e⁻", "ωB97M-V": 10.59, "PBE0-D3(BJ)": 10.8, "r²SCAN-D4": 10.91, "B2GP-PLYP-D3(BJ)": 10.69, "CCSD(T)": 10.67}, {"member": "e⁻ + GeBr3 → GeBr2⁺ + Br + 2 e⁻", "ωB97M-V": 11.01, "PBE0-D3(BJ)": 11.15, "r²SCAN-D4": 11.21, "B2GP-PLYP-D3(BJ)": 11.08, "CCSD(T)": 11.08}, {"member": "e⁻ + GeBr4 → GeBr3⁺ + Br + 2 e⁻", "ωB97M-V": 11.1, "PBE0-D3(BJ)": 11.16, "r²SCAN-D4": 11.19, "B2GP-PLYP-D3(BJ)": 11.13, "CCSD(T)": 11.15}], "agreement": {"margin": 0.05, "all methods": {"on_each_member's_sign": {"agree": 4, "disagree": 0}, "on_each_pair's_order": {"agree": 4, "disagree": 0, "too_close_to_tell": 2}}, "PBE0-D3(BJ) against ωB97M-V": {"on_each_member's_sign": {"agree": 4, "disagree": 0}, "on_each_pair's_order": {"agree": 4, "disagree": 0, "too_close_to_tell": 2}, "mean_difference": 0.183, "mean_absolute_difference_as_percent_of_the_mean_size": 1.7, "mean_absolute_difference_in_changes_between_members_as_percent_of_their_mean_size": 53.1}, "r²SCAN-D4 against ωB97M-V": {"on_each_member's_sign": {"agree": 4, "disagree": 0}, "on_each_pair's_order": {"agree": 4, "disagree": 0, "too_close_to_tell": 2}, "mean_difference": 0.285, "mean_absolute_difference_as_percent_of_the_mean_size": 2.6, "mean_absolute_difference_in_changes_between_members_as_percent_of_their_mean_size": 90.0}, "B2GP-PLYP-D3(BJ) against ωB97M-V": {"on_each_member's_sign": {"agree": 4, "disagree": 0}, "on_each_pair's_order": {"agree": 4, "disagree": 0, "too_close_to_tell": 2}, "mean_difference": 0.0875, "mean_absolute_difference_as_percent_of_the_mean_size": 0.8, "mean_absolute_difference_in_changes_between_members_as_percent_of_their_mean_size": 24.4}, "CCSD(T) against ωB97M-V": {"on_each_member's_sign": {"agree": 4, "disagree": 0}, "on_each_pair's_order": {"agree": 5, "disagree": 0, "too_close_to_tell": 1}, "mean_difference": 0.0825, "mean_absolute_difference_as_percent_of_the_mean_size": 0.8, "mean_absolute_difference_in_changes_between_members_as_percent_of_their_mean_size": 15.6}}}, {"quantity": "the threshold at 0 K of dissociative attachment, with the electron on what remains, in eV", "methods_and_checks": ["A threshold is the least energy that an electron has to bring for the parts at rest, with no barrier or resonance calculated, and a negative one means that the step gives out energy. Single points in PySCF, in a triple-zeta basis with diffuse functions (quadruple zeta for CCSD(T)), on ωB97X-D3(BJ) structures, with a shared spin–orbit shift and, unless the value is vertical, zero-point energy. A member may never have been made. Each ion has the lowest form that any start reached. Other isomers weren't searched for, and may lie lower. Thresholds of attachment aren't checked against measurements."], "members": [{"member": "e⁻ + GeBr → Ge⁻ + Br", "ωB97M-V": 2.27, "PBE0-D3(BJ)": 2.26, "r²SCAN-D4": 2.22, "B2GP-PLYP-D3(BJ)": 2.35, "CCSD(T)": 2.14}, {"member": "e⁻ + GeBr2 → GeBr⁻ + Br", "ωB97M-V": 2.02, "PBE0-D3(BJ)": 2.06, "r²SCAN-D4": 2.04, "B2GP-PLYP-D3(BJ)": 2.11, "CCSD(T)": 1.97}, {"member": "e⁻ + GeBr3 → GeBr2⁻ + Br", "ωB97M-V": -0.24, "PBE0-D3(BJ)": -0.04, "r²SCAN-D4": 0.01, "B2GP-PLYP-D3(BJ)": -0.1, "CCSD(T)": -0.22}, {"member": "e⁻ + GeBr4 → GeBr3⁻ + Br", "ωB97M-V": -0.89, "PBE0-D3(BJ)": -0.71, "r²SCAN-D4": -0.72, "B2GP-PLYP-D3(BJ)": -0.73, "CCSD(T)": -0.78}], "agreement": {"margin": 0.05, "all methods": {"on_each_member's_sign": {"agree": 3, "disagree": 0, "too_close_to_tell": 1}, "on_each_pair's_order": {"agree": 6, "disagree": 0}}, "PBE0-D3(BJ) against ωB97M-V": {"on_each_member's_sign": {"agree": 3, "disagree": 0, "too_close_to_tell": 1}, "on_each_pair's_order": {"agree": 6, "disagree": 0}, "mean_difference": 0.102, "mean_absolute_difference_as_percent_of_the_mean_size": 7.9, "mean_absolute_difference_in_changes_between_members_as_percent_of_their_mean_size": 6.6}, "r²SCAN-D4 against ωB97M-V": {"on_each_member's_sign": {"agree": 3, "disagree": 0, "too_close_to_tell": 1}, "on_each_pair's_order": {"agree": 6, "disagree": 0}, "mean_difference": 0.0975, "mean_absolute_difference_as_percent_of_the_mean_size": 9.0, "mean_absolute_difference_in_changes_between_members_as_percent_of_their_mean_size": 8.9}, "B2GP-PLYP-D3(BJ) against ωB97M-V": {"on_each_member's_sign": {"agree": 4, "disagree": 0}, "on_each_pair's_order": {"agree": 6, "disagree": 0}, "mean_difference": 0.117, "mean_absolute_difference_as_percent_of_the_mean_size": 8.7, "mean_absolute_difference_in_changes_between_members_as_percent_of_their_mean_size": 2.5}, "CCSD(T) against ωB97M-V": {"on_each_member's_sign": {"agree": 4, "disagree": 0}, "on_each_pair's_order": {"agree": 6, "disagree": 0}, "mean_difference": -0.0125, "mean_absolute_difference_as_percent_of_the_mean_size": 5.7, "mean_absolute_difference_in_changes_between_members_as_percent_of_their_mean_size": 6.7}}}]}